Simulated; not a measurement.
{"formula": "Sr8As5H", "space_group": "I-4", "property": "orbital make-up of the electronic states", "method": {"name": "r²SCAN+rVV10, with Löwdin's projections of the states", "program": "our DFT code", "known_error": "In our tests on 61 crystals, our DFT code and VASP agreed within 0.05 eV on a centre and 1 point on a share nine times in ten, but another choice of orbitals often changes a share by 10 to 60% of itself, and typically moves a centre by 0.1 eV, or by 0.3 for an early metal's d and 0.7 for a metal's p."}, "notes": ["Our DFT code projects the states on free atoms' orbitals, made orthogonal by Löwdin's method, and our own script averages over energy, so counts and shares are approximate.", "A shell's centre is the mean energy of the middle 80% of its filled states, over all its element's atoms, and its marks are the means around their 10% and 90% points. Its count includes its share of the bonds, so a formally empty shell has one too.", "Energies are from the valence-band top, and states are counted down to −12 eV, or −17 for As 4s and As 4p. A shell may have gaps between its marks, so its centre is a mean and needn't be a level. Weight in a distant band can pull a mark far out, and the centre too.", "The shares of the highest filled and the lowest empty state are means over any states that are degenerate with them. Those within 0.3 eV can differ, since a flatter band nearby can outweigh that state.", "The rest of the states lies in shells that aren't named, such as most elements' outer s, or in no orbital, as between the atoms. Most metals' empty p shells aren't projected on, so their neighbours' counts and shares take in part of that weight.", "The empty d shell of Sr is projected on for the shares, and not for the counts.", "The d shell of Sr is wide enough to take in part of the neighbours' states, so its weight in the filled states can be too high.", "The remaining notes are on the crystal's structure and ground state.", "The gap in r²SCAN+rVV10 is typically 20 to 30% too narrow, by our tests."], "structure": {"cell": {"a": 9.35, "c": 9.44}, "sites": [["Sr", "8g", 0.0671, 0.1798, 0.3036], ["Sr", "8g", 0.073, 0.3122, 0.9295], ["As", "2a", 0, 0, 0], ["As", "8g", 0.1313, 0.2494, 0.6178], ["H", "2c", 0, 0.5, 0.25]], "relaxed_in": "r²SCAN+rVV10", "starting_structure": "a calculated one from the Alexandria database"}, "values": {"filled_shells": {"As 4s": {"electrons_per_atom": 1.8, "centre_eV": -9.16, "lower_mark_eV": -9.4, "upper_mark_eV": -8.9}, "As 4p": {"electrons_per_atom": 5.0, "centre_eV": -1.1, "lower_mark_eV": -2.1, "upper_mark_eV": -0.4}, "H 1s": {"electrons_per_atom": 1.6, "centre_eV": -3.01, "lower_mark_eV": -3.3, "upper_mark_eV": -1.6}}, "shares_within_0.3_eV_of_the_valence_band_top_percent": {"As 4p": 74, "Sr 4d": 23, "the rest": 3}, "shares_within_0.3_eV_of_the_conduction_band_bottom_percent": {"Sr 4d": 80, "As 4p": 4, "As 4s": 1, "the rest": 15}, "shares_of_the_highest_filled_state_percent": {"As 4p": 76, "Sr 4d": 21, "the rest": 3}, "shares_of_the_lowest_empty_state_percent": {"Sr 4d": 79, "As 4p": 2, "As 4s": 1, "the rest": 17}}, "ground_state": {"method": "r²SCAN+rVV10", "program": "our DFT code", "energy_above_hull_meV_per_atom": 44, "magnetic_order": "none"}, "run_times": {"this_property": ["Our DFT code, r²SCAN+rVV10 single point with density of states, 2 runs (14 atoms, 4×4×4 k-mesh, 9×9×9 k-mesh for the density of states): 88 s to 1.7 min each on 16 vCPUs (Intel Xeon).", "Of these, the runs added for the analysis of the shells (methods run: r²SCAN+rVV10) used 28 vCPU-minutes.", "Of these, the runs added for the analysis of the band edges (methods run: r²SCAN+rVV10) used 23 vCPU-minutes.", "A calculation may also rest on runs that weren't added for it."]}}